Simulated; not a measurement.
{"formula": "Bi2S3", "space_group": "Pnma", "property": "the optical frequencies, with the atoms that move in each", "method": {"name": "lattice dynamics at Γ, starting from the crystal as relaxed in LDA", "program": "our DFT code", "run_in": "LDA", "as_run": ["Our DFT code calculated the vibrations at Γ by perturbation theory in LDA, for the relaxed crystal."], "in_general": "The harmonic frequencies at the zone centre of the primitive cell are calculated in the ground state's own method and magnetic order, for a metal or an insulator. They leave out the longitudinal shift, anharmonicity and the rest of the zone, so they can't show that a crystal is stable. Against 15 or more crystals' measurements, r²SCAN's and HSE06's highest frequency was typically 2 or 3% off, more if soft. Our DFT code gives the force constants, or VASP the forces on displaced atoms, from which our own scripts take them. The scripts impose the crystal's symmetry and the acoustic sum rule, and find the modes."}, "notes": ["Our DFT code calculated the vibrations at Γ by perturbation theory in LDA, for the relaxed crystal."], "values": {"lowest_optical_vibration_at_Γ_in_cm⁻¹": 26, "highest_vibration_at_Γ_without_the_longitudinal_shift_in_cm⁻¹": 291}, "structure": {"cell": {"a": 11.012, "b": 3.94, "c": 10.833}, "sites": [["Bi", "4c", 0.0047, 0.25, 0.1756], ["Bi", "4c", 0.332, 0.25, 0.9699], ["S", "4c", 0.0499, 0.25, 0.6294], ["S", "4c", 0.219, 0.25, 0.3045], ["S", "4c", 0.3768, 0.25, 0.5573]], "relaxed_in": "LDA", "starting_structure": "a measured one from the Crystallography Open Database"}, "notes_on_the_results": {"notes": ["Optical vibrations at Γ in cm⁻¹, each with the element that has the largest share of its kinetic energy: 26 (87% Bi), 29 (91% Bi), 33 (93% Bi), 36 (97% Bi), 39 (97% Bi), 41 (96% Bi), 46 (92% Bi), 49 (94% Bi), 51 (94% Bi), 54 (94% Bi), 55 (95% Bi), 56 (96% Bi), 66 (88% Bi), 68 (82% Bi), 71 (92% Bi), 83 (87% Bi), 87 (92% Bi), 87 (88% Bi), 90 (92% Bi), 100 (92% Bi), 109 (90% Bi), 118 (81% S), 122 (79% S), 135 (86% S), 144 (91% S), 173 (98% S), 178 (80% S), 183 (96% S), 185 (90% S), 186 (97% S), 188 (93% S), 197 (94% S), 197 (96% S), 197 (96% S), 200 (95% S), 204 (96% S), 205 (95% S), 212 (96% S), 212 (97% S), 213 (90% S), 215 (99% S), 216 (99% S), 227 (99% S), 228 (99% S), 232 (97% S), 235 (96% S), 237 (95% S), 237 (93% S), 252 (96% S), 252 (96% S), 259 (92% S), 261 (95% S), 268 (89% S), 271 (96% S), 277 (95% S), 278 (95% S), 291 (93% S). In a polar crystal these are the transverse frequencies.", "Each element's frequency in cm⁻¹, if one of its atoms moved in every primitive cell, all in step, with the other atoms held, as a root mean square over sites and directions: Bi 85 and S 212. That leaves out the forces between an atom and its own copies, the nearest 3.9 Å away, so an atom that moved alone could be far faster. The root mean square of all the frequencies at Γ, with the three acoustic ones as zero, is 173 cm⁻¹."]}, "run_times": {"this_calculation": ["Our DFT code, LDA DFPT Γ-point phonons with their ground state, 2 runs (20 atoms): 20 min (48 k-points) and 21 min (216 k-points) on 16 vCPUs (Intel Xeon)."]}}